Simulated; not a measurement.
{"formula": "La2ScIn2", "space_group": "P4/mbm", "property": "relaxed structure and formation energy", "method": {"name": "r²SCAN", "program": "dft", "known_error": "On alloys and other crystals with few anions or none in our tests, it missed measured formation enthalpies by 0.05 eV per atom and volumes by 1.5% on average. Its competing phases and elements may have used any of our builds. Put on one zero, their energies agreed within 0.13 meV per atom in nine of ten, but about one magnetic run in fifty ended in another state."}, "notes": ["A learned potential took the relaxation's first steps, and DFT finished it. No distortion of lower symmetry was looked for, except any that an order of spins or orbitals brings, so the crystal may be unstable against one.", "The hull is built from a list of measured and predicted phases of these elements, in the same method. Most of those were relaxed by a learned potential and then loosely by DFT, which in a few left the potential's cell as it was.", "In our tests the cohesive energies of 22 transition metals missed by 0.4 eV per atom on average, and a compound carries its elements' errors in proportion.", "The states at the Fermi level are averaged over about 0.1 eV.", "The formation energy is relative to double hcp La, hcp Sc (ferromagnetic in r²SCAN, unlike the real metal; the moments lower that metal by about 40 meV per Sc atom) and tetragonal In.", "Our list of phases has no other structure of this formula, so none was compared.", "r²SCAN can give a metal moments that are too large, or that the real one lacks, and can choose the wrong order."], "caution": "Some of these results are doubtful; see the notes after them.", "values": {"formation_energy_eV_per_atom": -0.504, "energy_above_hull_meV_per_atom": 56, "cohesive_energy_eV_per_atom": 3.84, "band_gap_eV": 0.0, "states_at_fermi_level_per_eV_per_atom": 0.56, "unenhanced_sommerfeld_coefficient_mJ_per_K2_per_mol_of_atoms": 1.33, "density_g_per_cm3": 5.87, "volume_Å3_per_atom": 31.24, "magnetic_order": "antiferromagnetic", "kind_of_order_is_decided_in_this_method": false, "net_moment_μB_per_formula_unit": 0.0, "dimensions_of_bonding": 3, "is_polar": false, "nearest_neighbours_Å": {"In–In": 3.03, "Sc–In": 3.15, "La–In": 3.31}, "neighbours": {"La": "6 In (2 at 3.31 and 4 at 3.42 Å), 1 La at 3.81 Å and 4 Sc at 3.85 Å", "Sc": "4 In at 3.15 Å and 8 La at 3.85 Å [cuboctahedron]", "In": "1 In at 3.03 Å, 2 Sc at 3.15 Å and 6 La (2 at 3.31 and 4 at 3.42 Å)"}, "lowest_mixture_of_other_formulas": [{"formula": "La5In3", "space_group": "I4/mcm", "share_of_atoms": 0.4, "formation_energy_eV_per_atom": -0.547, "structure_is_by_analogy": true}, {"formula": "LaIn", "space_group": "I4/mmm", "share_of_atoms": 0.3, "formation_energy_eV_per_atom": -0.66, "structure_is_from": "our own calculations"}, {"formula": "Sc2In", "space_group": "P6_3/mmc", "share_of_atoms": 0.3, "formation_energy_eV_per_atom": -0.477, "structure_is_from": "the Materials Project"}], "energy_above_that_mixture_meV_per_atom": 56}, "structure": {"cell": {"a": 8.066, "c": 4.802}, "sites": [["La", "4g", 0.1672, 0.6672, 0], ["Sc", "2b", 0, 0, 0.5], ["In", "4h", 0.3672, 0.8672, 0.5]], "relaxed_in": "r²SCAN", "before_relaxation": {"source": "a calculated one from the Alexandria database", "space_group": "P4/mbm", "cell": {"a": 8.018, "c": 4.818}, "sites": [["La", "4g", 0.1704, 0.6704, 0], ["Sc", "2b", 0, 0, 0.5], ["In", "4h", 0.3683, 0.8683, 0.5]]}}, "notes_on_the_results": {"notes": ["The magnetic order is undecided, since the lowest states are too close to rank with confidence."]}, "run_times": {"relaxation_and_ground_state": ["The learned potential PET-MAD, first guess at the structure, which DFT may not use (10 atoms): 10 s on 4 vCPUs (AMD EPYC).", "r²SCAN single point, 8 runs (10 atoms): from 14 s (144 k-points, light settings) to 52 s (144 k-points, spin-polarised, light settings) on 4 vCPUs (Intel Xeon), summing to 4.7 min.", "r²SCAN single point, 9 runs (spin-polarised): from 11 s (20 atoms, 72 k-points, light settings) to 1.9 min (20 atoms, 160 k-points) on 16 vCPUs, summing to 6.0 min.", "r²SCAN relaxation, 2 runs (10 atoms, 128 k-points): 10 s (4 steps) and 27 s (spin-polarised, 5 steps) on 16 vCPUs (Intel Xeon).", "r²SCAN single point with band energies (20 atoms, 160 k-points, bands at 102 k-points, spin-polarised): 2.4 min on 16 vCPUs (Intel Xeon).", "Together these used 2.7 vCPU-hours."]}}